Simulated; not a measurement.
{"series": "Ions by the loss of L from GaMe3L (L neutral), in the gas", "what_changes": "the ligand L", "about": "These values are gathered from the members' own records, and the series may have further members that aren't given here. A pair of members is compared in the methods that have both. The methods disagree on it if two put it in opposite orders, each by more than any stated margin, and it's otherwise too close to tell if one is within that margin. Signs are counted likewise. A percentage is null where the mean size is within the margin. Agreement between methods doesn't show that they're right.", "quantities": [{"quantity": "the threshold at 0 K of dissociative ionisation, in eV", "methods_and_checks": ["A threshold is the least energy that an electron has to bring for the parts at rest, with no barrier or resonance calculated, and a negative one means that the step gives out energy. Single points in PySCF, in a triple-zeta basis with diffuse functions (quadruple zeta for CCSD(T)), on ωB97X-D3(BJ) structures, with a shared spin–orbit shift and, unless the value is vertical, zero-point energy. A member may never have been made. Each ion has the lowest form that any start reached. Other isomers weren't searched for, and may lie lower. The check that follows covers only the members that are marked as within it. On 16 measured thresholds of dissociative ionisation (of halomethanes, three hydrides and three carbonyls), ωB97M-V is off by a mean of 0.25 eV (2.1%), which passes the limit of 3% that was set beforehand, as do its trends."], "members": [{"member": "e⁻ + GaMe3(C2H4) → GaMe3⁺ + C2H4 + 2 e⁻ (L = C2H4, ethylene)", "ωB97M-V": 8.79, "PBE0-D3(BJ)": 8.67, "r²SCAN-D4": 8.6, "B2GP-PLYP-D3(BJ)": 8.75, "CCSD(T)": 8.88}, {"member": "e⁻ + GaMe3(CO) → GaMe3⁺ + CO + 2 e⁻ (L = CO, carbonyl)", "ωB97M-V": 8.73, "PBE0-D3(BJ)": 8.63, "r²SCAN-D4": 8.55, "B2GP-PLYP-D3(BJ)": 8.71, "CCSD(T)": 8.83}, {"member": "e⁻ + GaMe3(PH3) → GaMe3⁺ + PH3 + 2 e⁻ (L = PH3, phosphine)", "ωB97M-V": 8.83, "PBE0-D3(BJ)": 8.78, "r²SCAN-D4": 8.68, "B2GP-PLYP-D3(BJ)": 8.87, "CCSD(T)": 8.96}, {"member": "e⁻ + GaMe3(PMe3) → GaMe3⁺ + PMe3 + 2 e⁻ (L = PMe3, trimethylphosphine)", "ωB97M-V": 9.29, "PBE0-D3(BJ)": 9.27, "r²SCAN-D4": 9.17, "B2GP-PLYP-D3(BJ)": 9.35}, {"member": "e⁻ + GaMe3(AsH3) → GaMe3⁺ + AsH3 + 2 e⁻ (L = AsH3, arsine)", "ωB97M-V": 8.78, "PBE0-D3(BJ)": 8.71, "r²SCAN-D4": 8.6, "B2GP-PLYP-D3(BJ)": 8.82, "CCSD(T)": 8.89}, {"member": "e⁻ + GaMe3(NH3) → GaMe3⁺ + NH3 + 2 e⁻ (L = NH3, ammine)", "ωB97M-V": 9.23, "PBE0-D3(BJ)": 9.11, "r²SCAN-D4": 9.04, "B2GP-PLYP-D3(BJ)": 9.2, "CCSD(T)": 9.36}, {"member": "e⁻ + GaMe3(NHMe2) → GaMe3⁺ + HNMe2 + 2 e⁻ (L = NHMe2, dimethylamine)", "ωB97M-V": 9.43, "PBE0-D3(BJ)": 9.28, "r²SCAN-D4": 9.23, "B2GP-PLYP-D3(BJ)": 9.43, "CCSD(T)": 9.61}, {"member": "e⁻ + GaMe3(NMe3) → GaMe3⁺ + NMe3 + 2 e⁻ (L = NMe3, trimethylamine)", "ωB97M-V": 9.45, "PBE0-D3(BJ)": 9.27, "r²SCAN-D4": 9.23, "B2GP-PLYP-D3(BJ)": 9.46}, {"member": "e⁻ + GaMe3(py) → GaMe3⁺ + pyridine + 2 e⁻ (L = py, pyridine)", "ωB97M-V": 9.34, "PBE0-D3(BJ)": 9.21, "r²SCAN-D4": 9.17, "B2GP-PLYP-D3(BJ)": 9.37}, {"member": "e⁻ + GaMe3(NCMe) → GaMe3⁺ + MeCN + 2 e⁻ (L = NCMe, acetonitrile)", "ωB97M-V": 9.0, "PBE0-D3(BJ)": 8.87, "r²SCAN-D4": 8.82, "B2GP-PLYP-D3(BJ)": 9.0, "CCSD(T)": 9.13}, {"member": "e⁻ + GaMe3(OH2) → GaMe3⁺ + H2O + 2 e⁻ (L = OH2, aqua)", "ωB97M-V": 8.96, "PBE0-D3(BJ)": 8.8, "r²SCAN-D4": 8.76, "B2GP-PLYP-D3(BJ)": 8.9, "CCSD(T)": 9.05}, {"member": "e⁻ + GaMe3(OMe2) → GaMe3⁺ + Me2O + 2 e⁻ (L = OMe2, dimethyl ether)", "ωB97M-V": 9.11, "PBE0-D3(BJ)": 8.91, "r²SCAN-D4": 8.89, "B2GP-PLYP-D3(BJ)": 9.09, "CCSD(T)": 9.25}, {"member": "e⁻ + GaMe3(thf) → GaMe3⁺ + THF + 2 e⁻ (L = thf, tetrahydrofuran)", "ωB97M-V": 9.21, "PBE0-D3(BJ)": 9.01, "r²SCAN-D4": 8.98, "B2GP-PLYP-D3(BJ)": 9.2}, {"member": "e⁻ + GaMe3(SMe2) → GaMe3⁺ + Me2S + 2 e⁻ (L = SMe2, dimethyl sulfide)", "ωB97M-V": 9.11, "PBE0-D3(BJ)": 9.03, "r²SCAN-D4": 8.95, "B2GP-PLYP-D3(BJ)": 9.13, "CCSD(T)": 9.25}], "agreement": {"margin": 0.05, "all methods": {"on_each_member's_sign": {"agree": 14, "disagree": 0}, "on_each_pair's_order": {"agree": 76, "disagree": 0, "too_close_to_tell": 15}}, "PBE0-D3(BJ) against ωB97M-V": {"on_each_member's_sign": {"agree": 14, "disagree": 0}, "on_each_pair's_order": {"agree": 76, "disagree": 0, "too_close_to_tell": 15}, "mean_difference": -0.122, "mean_absolute_difference_as_percent_of_the_mean_size": 1.3, "mean_absolute_difference_in_changes_between_members_as_percent_of_their_mean_size": 21.9}, "r²SCAN-D4 against ωB97M-V": {"on_each_member's_sign": {"agree": 14, "disagree": 0}, "on_each_pair's_order": {"agree": 80, "disagree": 0, "too_close_to_tell": 11}, "mean_difference": -0.185, "mean_absolute_difference_as_percent_of_the_mean_size": 2.0, "mean_absolute_difference_in_changes_between_members_as_percent_of_their_mean_size": 11.6}, "B2GP-PLYP-D3(BJ) against ωB97M-V": {"on_each_member's_sign": {"agree": 14, "disagree": 0}, "on_each_pair's_order": {"agree": 80, "disagree": 0, "too_close_to_tell": 11}, "mean_difference": 0.00143, "mean_absolute_difference_as_percent_of_the_mean_size": 0.3, "mean_absolute_difference_in_changes_between_members_as_percent_of_their_mean_size": 13.8}, "CCSD(T) against ωB97M-V": {"on_each_member's_sign": {"agree": 10, "disagree": 0}, "on_each_pair's_order": {"agree": 38, "disagree": 0, "too_close_to_tell": 7}, "mean_difference": 0.124, "mean_absolute_difference_as_percent_of_the_mean_size": 1.4, "mean_absolute_difference_in_changes_between_members_as_percent_of_their_mean_size": 11.9}}}, {"quantity": "the threshold at 0 K of dissociative attachment, with the electron on what remains, in eV", "methods_and_checks": ["A threshold is the least energy that an electron has to bring for the parts at rest, with no barrier or resonance calculated, and a negative one means that the step gives out energy. Single points in PySCF, in a triple-zeta basis with diffuse functions (quadruple zeta for CCSD(T)), on ωB97X-D3(BJ) structures, with a shared spin–orbit shift and, unless the value is vertical, zero-point energy. A member may never have been made. Each ion has the lowest form that any start reached. Other isomers weren't searched for, and may lie lower. Thresholds of attachment aren't checked against measurements."], "members": [{"member": "e⁻ + GaMe3(C2H4) → GaMe3⁻ + C2H4 (L = C2H4, ethylene)", "ωB97M-V": 0.41, "PBE0-D3(BJ)": 0.35, "r²SCAN-D4": 0.29, "B2GP-PLYP-D3(BJ)": 0.41, "CCSD(T)": 0.33}, {"member": "e⁻ + GaMe3(CO) → GaMe3⁻ + CO (L = CO, carbonyl)", "ωB97M-V": 0.35, "PBE0-D3(BJ)": 0.31, "r²SCAN-D4": 0.24, "B2GP-PLYP-D3(BJ)": 0.37, "CCSD(T)": 0.28}, {"member": "e⁻ + GaMe3(PH3) → GaMe3⁻ + PH3 (L = PH3, phosphine)", "ωB97M-V": 0.45, "PBE0-D3(BJ)": 0.46, "r²SCAN-D4": 0.37, "B2GP-PLYP-D3(BJ)": 0.53, "CCSD(T)": 0.41}, {"member": "e⁻ + GaMe3(PMe3) → GaMe3⁻ + PMe3 (L = PMe3, trimethylphosphine)", "ωB97M-V": 0.91, "PBE0-D3(BJ)": 0.95, "r²SCAN-D4": 0.86, "B2GP-PLYP-D3(BJ)": 1.02}, {"member": "e⁻ + GaMe3(AsH3) → GaMe3⁻ + AsH3 (L = AsH3, arsine)", "ωB97M-V": 0.4, "PBE0-D3(BJ)": 0.39, "r²SCAN-D4": 0.29, "B2GP-PLYP-D3(BJ)": 0.48, "CCSD(T)": 0.33}, {"member": "e⁻ + GaMe3(NH3) → GaMe3⁻ + NH3 (L = NH3, ammine)", "ωB97M-V": 0.85, "PBE0-D3(BJ)": 0.79, "r²SCAN-D4": 0.74, "B2GP-PLYP-D3(BJ)": 0.87, "CCSD(T)": 0.81}, {"member": "e⁻ + GaMe3(NHMe2) → GaMe3⁻ + HNMe2 (L = NHMe2, dimethylamine)", "ωB97M-V": 1.05, "PBE0-D3(BJ)": 0.96, "r²SCAN-D4": 0.92, "B2GP-PLYP-D3(BJ)": 1.1, "CCSD(T)": 1.06}, {"member": "e⁻ + GaMe3(NMe3) → GaMe3⁻ + NMe3 (L = NMe3, trimethylamine)", "ωB97M-V": 1.08, "PBE0-D3(BJ)": 0.95, "r²SCAN-D4": 0.92, "B2GP-PLYP-D3(BJ)": 1.13}, {"member": "e⁻ + GaMe3(py) → GaMe3⁻ + pyridine (L = py, pyridine)", "ωB97M-V": 0.96, "PBE0-D3(BJ)": 0.89, "r²SCAN-D4": 0.86, "B2GP-PLYP-D3(BJ)": 1.03}, {"member": "e⁻ + GaMe3(NCMe) → GaMe3⁻ + MeCN (L = NCMe, acetonitrile)", "ωB97M-V": 0.63, "PBE0-D3(BJ)": 0.56, "r²SCAN-D4": 0.51, "B2GP-PLYP-D3(BJ)": 0.66, "CCSD(T)": 0.58}, {"member": "e⁻ + GaMe3(OH2) → GaMe3⁻ + H2O (L = OH2, aqua)", "ωB97M-V": 0.58, "PBE0-D3(BJ)": 0.48, "r²SCAN-D4": 0.46, "B2GP-PLYP-D3(BJ)": 0.56, "CCSD(T)": 0.5}, {"member": "e⁻ + GaMe3(OMe2) → GaMe3⁻ + Me2O (L = OMe2, dimethyl ether)", "ωB97M-V": 0.73, "PBE0-D3(BJ)": 0.6, "r²SCAN-D4": 0.58, "B2GP-PLYP-D3(BJ)": 0.75, "CCSD(T)": 0.7}, {"member": "e⁻ + GaMe3(thf) → GaMe3⁻ + THF (L = thf, tetrahydrofuran)", "ωB97M-V": 0.83, "PBE0-D3(BJ)": 0.69, "r²SCAN-D4": 0.68, "B2GP-PLYP-D3(BJ)": 0.86}, {"member": "e⁻ + GaMe3(SMe2) → GaMe3⁻ + Me2S (L = SMe2, dimethyl sulfide)", "ωB97M-V": 0.74, "PBE0-D3(BJ)": 0.71, "r²SCAN-D4": 0.64, "B2GP-PLYP-D3(BJ)": 0.8, "CCSD(T)": 0.69}], "agreement": {"margin": 0.05, "all methods": {"on_each_member's_sign": {"agree": 14, "disagree": 0}, "on_each_pair's_order": {"agree": 76, "disagree": 0, "too_close_to_tell": 15}}, "PBE0-D3(BJ) against ωB97M-V": {"on_each_member's_sign": {"agree": 14, "disagree": 0}, "on_each_pair's_order": {"agree": 76, "disagree": 0, "too_close_to_tell": 15}, "mean_difference": -0.0629, "mean_absolute_difference_as_percent_of_the_mean_size": 9.8, "mean_absolute_difference_in_changes_between_members_as_percent_of_their_mean_size": 21.4}, "r²SCAN-D4 against ωB97M-V": {"on_each_member's_sign": {"agree": 14, "disagree": 0}, "on_each_pair's_order": {"agree": 80, "disagree": 0, "too_close_to_tell": 11}, "mean_difference": -0.115, "mean_absolute_difference_as_percent_of_the_mean_size": 16.1, "mean_absolute_difference_in_changes_between_members_as_percent_of_their_mean_size": 11.0}, "B2GP-PLYP-D3(BJ) against ωB97M-V": {"on_each_member's_sign": {"agree": 14, "disagree": 0}, "on_each_pair's_order": {"agree": 80, "disagree": 0, "too_close_to_tell": 11}, "mean_difference": 0.0429, "mean_absolute_difference_as_percent_of_the_mean_size": 6.4, "mean_absolute_difference_in_changes_between_members_as_percent_of_their_mean_size": 14.0}, "CCSD(T) against ωB97M-V": {"on_each_member's_sign": {"agree": 10, "disagree": 0}, "on_each_pair's_order": {"agree": 38, "disagree": 0, "too_close_to_tell": 7}, "mean_difference": -0.05, "mean_absolute_difference_as_percent_of_the_mean_size": 8.4, "mean_absolute_difference_in_changes_between_members_as_percent_of_their_mean_size": 11.7}}}]}